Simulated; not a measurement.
{"formula": "FeAsO4", "space_group": "P6_422", "property": "band gap and magnetic moments under pressure", "method": {"name": "r²SCAN+U (U = 2.5 eV on Fe), from cells of slightly less and more volume with the shape and atoms relaxed, at 0 K", "program": "dft", "known_error": "In our tests of r²SCAN on nine mostly stiff crystals without moments, the gap's dE/d ln V was on average 1.0 eV from the measured one and its dE/dP 7 meV per GPa, though a soft crystal's error per GPa can be many times that, and those tests say nothing of a magnet's slopes."}, "notes": ["The remaining notes are on the crystal's structure and ground state.", "A non-collinear magnetic order, of which none was calculated, may be lower.", "In our tests on oxides, the gap in r²SCAN with a U missed measured ones by 0.5 eV on average, and was about as often too wide as too narrow.", "r²SCAN+U can choose the wrong magnetic order, or give one to a crystal that really has none."], "caution": "Some of these results are doubtful; see the notes after them.", "structure": {"cell": {"a": 5.538, "c": 12.13}, "sites": [["Fe", "3c", 0.5, 0, 0], ["As", "3d", 0.5, 0, 0.5], ["O", "12k", 0.1925, 0.4131, 0.7543]], "relaxed_in": "r²SCAN+U (U = 2.5 eV on Fe)", "starting_structure": "a calculated one from the Open Quantum Materials Database"}, "values": {"gap_slope_with_pressure_meV_per_GPa": 47.6, "gap_slope_with_log_volume_eV": -3.89, "least_direct_gap_slope_with_log_volume_eV": -2.98, "log_moment_slope_with_log_volume": 0.02, "hydrostatic_bulk_modulus_GPa": 81.8}, "ground_state": {"method": "r²SCAN+U", "program": "dft", "energy_above_hull_meV_per_atom": 71, "band_gap_eV": 3.31, "magnetic_order": "antiferromagnetic"}, "notes_on_the_results": {"notes": ["With 2% less and more volume (steps of 0.02 in ln V), and the shape and atoms relaxed, in the same magnetic order, the pressure changes by +1.67 and −1.60 GPa, which is a bulk modulus of 81.8 GPa. Each 1% of volume changes a by 0.42% and c by 0.17%.", "The r²SCAN+U gap changes by +75 meV when squeezed and by −81 meV when stretched, so dE/d ln V is −3.89 eV and dE/dP is 47.6 meV per GPa.", "The least direct gap changes by +56 meV when squeezed and by −63 meV when stretched, so its dE/d ln V is −2.98 eV and its dE/dP is 36.5 meV per GPa.", "The integral of the spin density's size, which is 0.82 μB per atom, changes by −0.04% when squeezed and by +0.03% when stretched, so d ln m/d ln V is 0.02.", "A small strain leads to a lower energy, so the structure may be unstable, and these results are for it with its symmetry kept.", "The remaining notes are on the crystal's structure and ground state.", "The crystal lies 71 meV per atom above another structure of this formula, one from our own calculations in space group Pbcn.", "Another structure of this formula, a measured one (COD 1544550) in space group P2_1/c, lies 68 meV per atom below the crystal."]}, "run_times": {"this_property": ["r²SCAN+U relaxation in a fixed cell, 7 runs (36 atoms, 98 k-points, spin-polarised): from 46 s (1 step) to 2.3 min (4 steps) on 16 vCPUs (Intel Xeon), summing to 9.7 min.", "r²SCAN+U single point with band energies, 3 runs (36 atoms, 98 k-points, bands at 20 k-points, spin-polarised): 90 s to 1.8 min each on 16 vCPUs (Intel Xeon), summing to 4.8 min.", "Together these used 3.9 vCPU-hours."]}}